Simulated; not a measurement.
{"formula": "KAg(SO4)2", "space_group": "P-1", "property": "effective masses", "method": {"name": "r²SCAN without spin–orbit coupling or phonons, as the bare bands' conductivity masses, averaged over each edge's carriers at 300 K", "program": "The DFT code and BoltzTraP2 26.3.1"}, "notes": ["A carrier's mass is the harmonic mean over directions.", "The distance to the next band is the least at one k-point, among the states within 0.1 eV of the edge.", "Coordinates of k are in the reciprocal axes of the conventional cell.", "The remaining notes are on the crystal's structure and ground state.", "In our tests on oxides and fluorides of Cu or Ag that is beyond divalent, the gap in r²SCAN was typically 45 to 65% narrower than HSE06's, which may itself be too wide."], "caution": "Some of these results are doubtful; see the notes after them.", "values": {"electron_mass_mₑ": 11, "electron_masses_by_direction_mₑ": {"at 29° from [1−11]": 5.2, "at 16° from [11−1]": 18, "at 24° from [1−1−1]": 39}, "electron_density_of_states_mass_mₑ": 13, "effective_density_of_conduction_states_at_300_K_per_cm3": 1.2e+21, "conduction_bottom_at": "near k = (0.15, 0.15, −0.06)", "distance_to_the_next_conduction_band_eV": 4.93, "hole_mass_mₑ": 4.6, "hole_masses_by_direction_mₑ": {"at 9° from [110]": 2.4, "at 20° from [1−10]": 7.0, "at 12° from c": 12}, "hole_density_of_states_mass_mₑ": 4.4, "effective_density_of_valence_states_at_300_K_per_cm3": 2.3e+20, "valence_top_at": "zone-boundary point k = (0.5, 0.5, 0.5)", "distance_to_the_next_valence_band_eV": 0.12}, "structure": {"cell": {"a": 4.413, "b": 4.926, "c": 8.602, "alpha": 76.87, "beta": 85.49, "gamma": 69.19}, "sites": [["K", "1a", 0, 0, 0], ["Ag", "1b", 0, 0, 0.5], ["S", "2i", 0.4132, 0.3587, 0.2717], ["O", "2i", 0.2138, 0.3062, 0.4192], ["O", "2i", 0.2548, 0.8878, 0.7046], ["O", "2i", 0.2864, 0.3323, 0.1277], ["O", "2i", 0.4357, 0.6467, 0.2673]], "relaxed_in": "r²SCAN", "starting_structure": "a calculated one from the Open Quantum Materials Database"}, "ground_state": {"method": "r²SCAN", "program": "dft", "energy_above_hull_meV_per_atom": 23, "magnetic_order": "none"}, "notes_on_the_results": {"notes": ["The gap of these bands, 1.15 eV, is well under HSE06's with spin–orbit coupling, 2.08, so their edges may be other states than the real ones, or have other shapes."], "on_the_method": {"known_error": "We have no test on bands as narrow as its electrons' and holes', whose masses depend strongly on the functional, and whose real carriers often hop as small polarons."}}, "run_times": {"this_property": ["r²SCAN single point with band energies, 4 runs (12 atoms, 75 k-points): from 4 s (bands at 194 k-points) to 12 s (bands at 297 k-points) on 16 vCPUs, summing to 37 s.", "r²SCAN single point with band energies (12 atoms, 75 k-points, bands at 1 k-point): 10 s on 4 vCPUs (Intel Xeon).", "BoltzTraP2, band interpolation and Boltzmann transport (12 atoms, 5 bands, 451 irreducible k-points): 5 s on 4 vCPUs (AMD EPYC).", "Together these used 11 vCPU-minutes."]}}